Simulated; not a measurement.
{"formula": "MgBeGeO4", "space_group": "I-4", "property": "band gap", "method": {"name": "HSE06, without phonons or spin–orbit coupling, but for the values that name the coupling", "program": "dft", "known_error": "In our tests on crystals other than halides to which it gave 4 to 6 eV, HSE06 missed 14 measured band gaps by 0.4 eV on average, nearly always too narrow, and 28 edges of absorption by as much, either way."}, "notes": ["Coordinates of k are in the reciprocal axes of the conventional cell."], "structure": {"cell": {"a": 4.567, "c": 7.291}, "sites": [["Mg", "2a", 0, 0, 0], ["Be", "2c", 0, 0.5, 0.25], ["Ge", "2b", 0, 0, 0.5], ["O", "8g", 0.1854, 0.2708, 0.3738]], "relaxed_in": "r²SCAN", "starting_structure": "a calculated one from the Alexandria database"}, "values": {"band_gap_eV": 5.83, "gap_type": "indirect", "valence_top_at": "zone-boundary point k = (0.5, 0, 0.5)", "conduction_bottom_at": "Γ", "least_direct_gap_eV": 5.95, "least_direct_gap_at": "Γ", "band_gap_with_spin_orbit_eV": 5.83}, "ground_state": {"method": "r²SCAN", "program": "dft", "energy_above_hull_meV_per_atom": 58, "band_gap_eV": 4.67, "magnetic_order": "none"}, "notes_on_the_results": {"notes": ["Spin–orbit coupling doesn't change the gap in r²SCAN on this structure, and so is taken not to change HSE06's."]}, "run_times": {"this_property": ["HSE06 single point with band energies (7 atoms, 4×4×4 k-mesh, bands at 1 k-point): 6 s on 16 vCPUs (Intel Xeon).", "r²SCAN+SOC single point with band energies (7 atoms, 5×5×5 k-mesh, with a search for the band edges over many further k-points): 6 s on 16 vCPUs (Intel Xeon).", "Together these used 3.2 vCPU-minutes.", "Of these, the runs added for a study of the band edges with spin–orbit coupling (methods run: r²SCAN+SOC) used 96 vCPU-seconds.", "A calculation may also rest on runs that weren't added for it."]}}